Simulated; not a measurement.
{"material": "amorphous SiO₂/largely crystalline HfO₂ with an oxide layer of Cs, at 3.6×10¹⁴ cations/cm²", "family": "thinner and thicker dipole layers between amorphous silica and largely crystalline hafnia", "design": {"dopant": "Cs", "codopant": null, "share": 50, "cations": 4}, "added_cations_1e14_per_cm2": {"Cs": 3.63}, "method": "Learned potentials made this structure. NEP89 quenched the two films, and PET-MAD relaxed them, and then, with every mass set to 25 u, melted the middle of the stack at 5000 K, held it at 3200 K for 4.5 ps, cooled it to 1400 K in 9 ps and then to 100 K, and relaxed it. r²SCAN at 500 eV (PAW, Γ point, dipole correction) then relaxed it for up to 12 steps, towards 0.12 eV/Å. Atoms tagged 0 stayed where the potentials put them, and those tagged 2 moved as one body. The undoped stacks' and crystalline oxides' values were calculated beforehand in the DFT code, with the same PAW files. A threshold shift is the vacuum step of a blank, which is the same stack with a layer of HfO₂, less this stack's. The blank's layer has as many cations as this one. What HSE06 adds to the blank is taken from a blank with eight. No cell was tested for whether bonds still join the silica to the hafnia.", "check_against_measurements": "At this dose the method failed its check. With La, Al and Y, mean shifts from the blank were 0.165 V off, where predicting no shift gives 0.166, though the three came out in the measured order. From the stack with no layer, which wasn't the check's zero, they were 0.05 V off. The measured values were interpolated or scaled from other doses, and the other elements and quantities are unchecked at this one. No measured shift was compared for Cs.", "limits": "There is no silicon channel, gate metal or fixed charge, and the layer was put at the interface by hand. The potentials have no explicit long-range electrostatics. PET-MAD's energies favour large dipoles more than r²SCAN's do, so it probably exaggerates differences between layers. The slab's free faces can set its gap. The melt's height is fixed by an assumed volume for each oxide, which the added thickness mostly repeats.", "note": "This is one small glass. Its step scatters from glass to glass by 0.6 to 1.2 V, depending on the layer, so only the mean of many is a prediction. A state's shares are as the DFT code divides it among the atoms, and another division would give other shares.", "zero_of_the_shifts": "The blank only adds HfO₂ to HfO₂, which should shift nothing, yet its vacuum step lies 0.21 ± 0.05 V from that of the stack with no layer, for an unknown cause. So the zero of these shifts is unsure by about that much, and those from the blank were mostly more negative than the measured ones.", "threshold_shift_of_all_cells_V": {"mean": -1.535, "standard_error": 0.116, "cells": 126, "mean_from_the_stack_with_no_layer": -1.317}, "r2SCAN": {"vacuum_step_hafnia_less_silica_eV": -2.045, "slab_gap_eV": 1.728, "highest_filled_state_shares": {"O": 0.94, "Si": 0.05, "Hf": 0.0, "Cs": 0.01}, "lowest_empty_state_shares": {"O": 0.46, "Si": 0.0, "Hf": 0.54, "Cs": 0.0}, "threshold_shift_V": 0.794, "largest_force_left_eV_per_angstrom": 0.082, "dopants": {"Cs": {"effective_coordination_number": 7.03, "oxygen_bond_angstrom": 3.146, "share_of_its_oxygens_on_Si": 0.71, "share_of_its_oxygens_on_Hf": 0.36}}, "Si_O_Si_bridges": 45, "oxygens_on_one_Si": 6, "O_O_bonds": 0}, "structure_from_the_learned_potentials": {"cell_angstrom": [10.5, 10.5, 28.0], "elements": "O O Si O O O O O O Si Si Si Si O O Si O Si O O O Si Si O O Si O O Si O O O O Si O Si Si O O Si O O O O O O O O Si O O O Si O O O O Si Si Si Si O Si Si O O O O O Si O O Hf O O Hf O Hf Hf O O O Hf Hf O O Hf O Hf O Hf O O O Hf O Hf O O O O O Hf O O O O O O O O O O O O O O O O Hf O O Hf Hf O O O Hf O O Hf Hf O O O Hf O O Hf Hf O Hf Hf Hf Cs O Cs O Cs Cs", "tags": "110010010100100011101110111010101001111001101001011001010110000100111010212121212121211122222212111112212222111211112111111211222211222212212122111111", "positions_angstrom": [[0.213, 2.287, 12.191], [4.429, 8.283, 9.709], [0.344, 5.976, 5.98], [9.718, 9.804, 5.169], [2.692, 3.195, 12.358], [4.152, 6.838, 7.667], [7.251, 0.693, 5.053], [9.635, 4.684, 11.524], [0.529, 8.757, 7.287], [6.886, 10.104, 11.122], [0.458, 9.596, 8.659], [3.5, 6.407, 6.24], [6.112, 6.326, 13.41], [6.832, 5.11, 6.53], [0.654, 3.058, 7.712], [5.507, 4.121, 6.398], [6.967, 10.269, 9.525], [9.504, 8.735, 11.045], [7.498, 5.176, 8.865], [6.113, 8.684, 7.673], [1.745, 2.292, 10.022], [5.98, 4.441, 9.245], [9.027, 6.067, 12.254], [4.323, 5.068, 5.783], [0.432, 8.973, 11.824], [1.898, 9.495, 11.272], [5.494, 5.114, 14.356], [5.189, 3.599, 7.906], [0.516, 2.101, 9.006], [5.562, 2.706, 5.526], [7.426, 5.784, 12.613], [8.28, 10.356, 7.256], [6.291, 0.951, 11.71], [6.818, 10.139, 7.939], [4.544, 0.043, 5.137], [1.807, 2.116, 11.692], [5.382, 3.476, 14.478], [5.887, 8.972, 11.652], [9.658, 9.167, 9.494], [5.759, 1.071, 5.69], [3.595, 9.379, 7.287], [4.91, 6.812, 12.372], [6.344, 3.2, 10.287], [9.48, 6.137, 6.91], [3.937, 3.023, 15.118], [8.721, 3.647, 7.26], [3.735, 7.748, 5.278], [1.741, 9.317, 9.654], [0.486, 8.895, 5.653], [9.666, 2.51, 9.84], [9.062, 7.2, 11.067], [1.92, 6.02, 6.458], [4.563, 8.34, 8.091], [8.157, 2.642, 12.112], [1.916, 9.595, 5.208], [5.041, 5.48, 9.921], [0.292, 7.362, 5.084], [4.606, 8.056, 11.325], [6.572, 2.535, 11.722], [8.717, 0.44, 5.785], [3.476, 9.358, 5.659], [0.119, 4.393, 5.501], [10.071, 3.192, 6.496], [9.531, 3.063, 11.384], [9.642, 1.796, 5.783], [0.574, 0.648, 8.283], [3.096, 8.532, 11.821], [2.126, 0.487, 11.843], [5.688, 3.027, 12.967], [8.234, 5.179, 7.397], [8.377, 9.719, 11.692], [5.866, 0.78, 7.286], [6.636, 5.927, 21.42], [6.292, 8.502, 18.755], [4.887, 7.04, 21.129], [6.557, 8.022, 16.371], [6.634, 4.554, 22.892], [4.536, 2.738, 19.179], [1.388, 3.263, 22.52], [3.446, 8.699, 18.662], [3.138, 4.554, 22.891], [6.686, 0.597, 19.185], [8.387, 8.513, 22.516], [2.812, 2.184, 16.524], [1.389, 9.768, 20.934], [1.679, 0.57, 17.401], [8.084, 4.676, 18.725], [0.374, 3.084, 18.895], [3.135, 5.927, 21.418], [3.136, 9.804, 22.892], [10.137, 0.68, 21.416], [10.136, 4.556, 22.893], [3.137, 2.113, 22.947], [6.637, 7.363, 22.945], [1.395, 9.443, 18.602], [1.388, 4.518, 20.937], [9.985, 7.036, 17.594], [10.007, 5.678, 19.269], [8.307, 5.876, 17.213], [8.591, 3.061, 17.542], [4.795, 1.58, 17.464], [8.385, 4.518, 20.938], [8.387, 3.263, 22.52], [8.45, 8.448, 17.037], [10.137, 2.115, 22.944], [3.136, 7.363, 22.943], [4.887, 1.792, 21.13], [10.137, 7.366, 22.944], [3.028, 3.474, 18.06], [5.133, 6.774, 16.934], [10.016, 8.395, 19.125], [8.385, 9.768, 20.932], [6.504, 2.806, 15.496], [10.149, 0.383, 19.186], [9.873, 6.499, 13.509], [3.498, 0.915, 19.393], [8.386, 7.042, 21.129], [3.152, 5.858, 19.314], [6.497, 5.843, 19.35], [6.93, 1.871, 17.191], [0.923, 8.4, 17.045], [5.756, 9.836, 16.615], [10.304, 1.784, 17.624], [6.636, 0.677, 21.42], [8.542, 0.58, 17.171], [0.956, 2.624, 16.127], [10.136, 9.806, 22.886], [1.388, 8.513, 22.516], [4.886, 9.765, 20.935], [1.388, 1.795, 21.13], [8.412, 9.655, 18.728], [1.412, 4.742, 18.729], [4.888, 4.516, 20.935], [6.637, 2.113, 22.946], [6.637, 9.804, 22.891], [4.887, 8.511, 22.519], [0.89, 5.653, 17.1], [8.386, 1.794, 21.129], [3.136, 0.677, 21.421], [4.816, 6.973, 18.808], [1.386, 7.043, 21.128], [4.946, 10.098, 18.5], [10.136, 5.928, 21.421], [4.888, 3.262, 22.518], [10.07, 9.615, 14.56], [6.352, 3.294, 18.618], [2.341, 5.308, 9.916], [6.535, 7.509, 14.461], [9.202, 4.062, 14.814], [2.28, 5.633, 14.082]]}, "structure_after_r2SCAN": {"cell_angstrom": [10.5, 10.5, 28.0], "elements": "O O Si O O O O O O Si Si Si Si O O Si O Si O O O Si Si O O Si O O Si O O O O Si O Si Si O O Si O O O O O O O O Si O O O Si O O O O Si Si Si Si O Si Si O O O O O Si O O Hf O O Hf O Hf Hf O O O Hf Hf O O Hf O Hf O Hf O O O Hf O Hf O O O O O Hf O O O O O O O O O O O O O O O O Hf O O Hf Hf O O O Hf O O Hf Hf O O O Hf O O Hf Hf O Hf Hf Hf Cs O Cs O Cs Cs", "tags": "110010010100100011101110111010101001111001101001011001010110000100111010212121212121211122222212111112212222111211112111111211222211222212212122111111", "positions_angstrom": [[0.173, 2.32, 12.177], [4.403, 8.292, 9.701], [0.344, 5.976, 5.98], [9.718, 9.804, 5.169], [2.665, 3.174, 12.374], [4.152, 6.838, 7.667], [7.251, 0.693, 5.053], [9.614, 4.701, 11.449], [0.529, 8.757, 7.287], [6.866, 10.104, 11.119], [0.458, 9.596, 8.659], [3.5, 6.407, 6.24], [6.092, 6.344, 13.296], [6.832, 5.11, 6.53], [0.654, 3.058, 7.712], [5.507, 4.121, 6.398], [6.947, 10.282, 9.528], [9.472, 8.724, 11.001], [7.507, 5.175, 8.863], [6.113, 8.684, 7.673], [1.719, 2.293, 10.032], [5.996, 4.427, 9.23], [8.977, 6.083, 12.14], [4.323, 5.068, 5.783], [0.397, 8.931, 11.791], [1.858, 9.494, 11.266], [5.5, 5.159, 14.277], [5.189, 3.599, 7.906], [0.509, 2.098, 8.996], [5.562, 2.706, 5.526], [7.382, 5.783, 12.483], [8.28, 10.356, 7.256], [6.314, 0.952, 11.746], [6.818, 10.139, 7.939], [4.544, 0.043, 5.137], [1.766, 2.122, 11.693], [5.356, 3.528, 14.326], [5.849, 8.99, 11.65], [9.637, 9.213, 9.475], [5.759, 1.071, 5.69], [3.595, 9.379, 7.287], [4.855, 6.817, 12.316], [6.39, 3.124, 10.18], [9.48, 6.137, 6.91], [3.921, 3.094, 14.976], [8.721, 3.647, 7.26], [3.735, 7.748, 5.278], [1.732, 9.314, 9.652], [0.486, 8.895, 5.653], [9.644, 2.486, 9.814], [9.014, 7.196, 10.942], [1.92, 6.02, 6.458], [4.563, 8.34, 8.091], [8.134, 2.688, 12.082], [1.916, 9.595, 5.208], [5.068, 5.441, 9.948], [0.292, 7.362, 5.084], [4.57, 8.081, 11.307], [6.566, 2.541, 11.649], [8.717, 0.44, 5.785], [3.476, 9.358, 5.659], [0.119, 4.393, 5.501], [10.071, 3.192, 6.496], [9.506, 3.08, 11.335], [9.642, 1.796, 5.783], [0.574, 0.648, 8.283], [3.073, 8.565, 11.823], [2.038, 0.483, 11.86], [5.617, 3.111, 12.805], [8.234, 5.179, 7.397], [8.352, 9.69, 11.685], [5.866, 0.78, 7.286], [6.588, 6.006, 21.199], [6.236, 8.586, 18.544], [4.839, 7.12, 20.908], [6.514, 8.1, 16.182], [6.586, 4.633, 22.671], [4.498, 2.838, 18.968], [1.34, 3.342, 22.299], [3.398, 8.786, 18.458], [3.09, 4.633, 22.67], [6.646, 0.676, 18.974], [8.339, 8.593, 22.295], [2.772, 2.237, 16.326], [1.341, 9.848, 20.712], [1.634, 0.637, 17.201], [8.033, 4.759, 18.509], [0.343, 3.158, 18.701], [3.088, 6.006, 21.197], [3.088, 9.883, 22.671], [10.089, 0.76, 21.195], [10.089, 4.636, 22.672], [3.089, 2.192, 22.726], [6.589, 7.442, 22.724], [1.354, 9.519, 18.387], [1.34, 4.597, 20.715], [9.942, 7.113, 17.376], [9.967, 5.764, 19.05], [8.252, 5.957, 17.007], [8.556, 3.127, 17.376], [4.764, 1.667, 17.275], [8.337, 4.598, 20.716], [8.339, 3.342, 22.299], [8.406, 8.532, 16.838], [10.089, 2.194, 22.723], [3.088, 7.442, 22.722], [4.839, 1.871, 20.909], [10.089, 7.445, 22.723], [2.985, 3.546, 17.861], [5.081, 6.856, 16.728], [9.977, 8.466, 18.919], [8.337, 9.847, 20.711], [6.495, 2.836, 15.3], [10.108, 0.461, 18.985], [9.794, 6.556, 13.402], [3.448, 1.005, 19.177], [8.338, 7.122, 20.908], [3.101, 5.943, 19.097], [6.449, 5.931, 19.135], [6.898, 1.939, 17.006], [0.889, 8.476, 16.838], [5.706, 9.91, 16.407], [10.271, 1.87, 17.431], [6.588, 0.757, 21.198], [8.512, 0.655, 16.966], [0.924, 2.701, 15.942], [10.088, 9.886, 22.665], [1.34, 8.592, 22.295], [4.838, 9.844, 20.714], [1.34, 1.874, 20.908], [8.377, 9.734, 18.514], [1.375, 4.814, 18.501], [4.84, 4.595, 20.713], [6.59, 2.192, 22.725], [6.589, 9.883, 22.67], [4.839, 8.59, 22.297], [0.84, 5.717, 16.88], [8.338, 1.873, 20.907], [3.088, 0.757, 21.199], [4.765, 7.057, 18.589], [1.338, 7.122, 20.906], [4.896, 10.183, 18.282], [10.088, 6.008, 21.199], [4.84, 3.341, 22.297], [9.994, 9.78, 14.408], [6.309, 3.392, 18.408], [2.408, 5.246, 9.807], [6.543, 7.558, 14.295], [9.203, 4.113, 14.668], [2.238, 5.698, 13.891]]}, "run_times": ["melt and quench of 2 cells with the learned potential PET-MAD, 64 runs (150 atoms): 2,106 to 4,467 s each on 4 vCPUs (AMD EPYC, Intel Xeon).", "r²SCAN relaxation, 127 runs (150 atoms): 109 to 1,030 s each on 16 vCPUs (AMD EPYC, Intel Xeon).", "HSE06 single point, 4 runs (150 atoms): 405 to 669 s each on 16 vCPUs (AMD EPYC, Intel Xeon)."]}